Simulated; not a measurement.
{"material": "amorphous SiO₂/largely crystalline HfO₂ with an oxide layer of 75% Ga and 25% Y", "family": "dipole layers between amorphous silica and largely crystalline hafnia", "design": {"dopant": "Ga", "codopant": "Y", "share": 25}, "added_cations_1e14_per_cm2": {"Ga": 5.44, "Y": 1.81}, "method": "Learned potentials made this structure. NEP89 quenched the two films, and PET-MAD relaxed them, and then, with every mass set to 25 u, melted the middle of the stack at 5000 K, held it at 3200 K for 4.5 ps, cooled it to 1400 K in 9 ps and then to 100 K, and relaxed it. r²SCAN at 500 eV (PAW, Γ point, dipole correction) then relaxed it for up to 12 steps, towards 0.12 eV/Å. Atoms tagged 0 stayed where the potentials put them, and those tagged 2 moved as one body. The undoped stacks' and crystalline oxides' values were calculated beforehand in the DFT code, with the same PAW files. A threshold shift is the vacuum step of a blank, which is the same stack with a layer of HfO₂, less this stack's.", "check_against_measurements": "This method missed its check: for six elements, differences between mean shifts were 0.32 V off, where 0.25 was allowed and predicting no change gives 0.44. That supports a large change's direction, and not its size. The other quantities are unchecked. No measured shift was compared for Ga. Measured with Y alone, in other stacks: −0.14 V for 0.1 nm of its oxide, and −0.22 V for 0.7 nm (Zheng et al., IEEE Transactions on Electron Devices, 2022).", "limits": "There is no silicon channel, gate metal or fixed charge, and the layer was put at the interface by hand. The potentials have no explicit long-range electrostatics. PET-MAD's energies favour large dipoles more than r²SCAN's do, so it probably exaggerates differences between layers. The slab's free faces can set its gap. The melt's height is fixed by an assumed volume for each oxide, which the added thickness mostly repeats.", "note": "This is one small glass. Its step scatters from glass to glass by 0.6 to 1.2 V, depending on the layer, so only the mean of many is a prediction. A state's shares are as the DFT code divides it among the atoms, and another division would give other shares.", "zero_of_the_shifts": "The blank only adds HfO₂ to HfO₂, which should shift nothing, yet its vacuum step lies 0.26 ± 0.05 V from that of the stack with no layer, for an unknown cause. So the zero of these shifts is unsure by about that much, and those from the blank were mostly more negative than the measured ones. This layer's mean shift is negative from the blank and positive from the stack with no layer, so the calculation doesn't show which way it moves a threshold.", "threshold_shift_of_all_cells_V": {"mean": -0.03, "standard_error": 0.063, "cells": 128, "mean_from_the_stack_with_no_layer": 0.234}, "r2SCAN": {"vacuum_step_hafnia_less_silica_eV": -1.666, "slab_gap_eV": 4.184, "highest_filled_state_shares": {"O": 0.94, "Si": 0.02, "Hf": 0.01, "Y": 0.0, "Ga": 0.03}, "lowest_empty_state_shares": {"O": 0.4, "Si": 0.0, "Hf": 0.59, "Y": 0.0, "Ga": 0.01}, "threshold_shift_V": 0.122, "largest_force_left_eV_per_angstrom": 0.112, "dopants": {"Ga": {"effective_coordination_number": 4.15, "oxygen_bond_angstrom": 1.879, "share_of_its_oxygens_on_Si": 0.36, "share_of_its_oxygens_on_Hf": 0.68}, "Y": {"effective_coordination_number": 5.17, "oxygen_bond_angstrom": 2.229, "share_of_its_oxygens_on_Si": 0.45, "share_of_its_oxygens_on_Hf": 0.45}}, "Si_O_Si_bridges": 41, "oxygens_on_one_Si": 15, "O_O_bonds": 0}, "structure_from_the_learned_potentials": {"cell_angstrom": [10.5, 10.5, 29.0], "elements": "O Si Si Si O O O Si O O O O O O O Si O O Si Si O O Si O O Si O O Si O Si O Si O Si O O O Si O O O O O Si Si O O O Si O O O O Si O O Si O O O O O Si O Si O Si Si Si O O O O O Hf O Hf O O Hf Hf Hf Hf Hf O O O Hf O O O O Hf O Hf O O O O O O O O O O O O O Hf O Hf Hf O Hf Hf O O O O Hf Hf O O O Hf O O Hf O Hf Hf Hf O O O Hf O O O O Hf O O O O O O Y Ga Ga Ga Ga O O O O Ga O O Y O Ga O", "tags": "11101010011010101100010010001110100001111110111101101010100001010011101011112111111121212122222122121222122212212221111121112221112222112212212111111111111111111111", "positions_angstrom": [[2.191, 0.206, 12.687], [6.778, 9.479, 10.621], [2.909, 0.312, 14.168], [6.634, 8.382, 7.584], [8.606, 1.752, 12.375], [3.826, 2.789, 8.899], [6.932, 0.656, 10.654], [9.465, 2.589, 8.352], [0.504, 2.255, 7.888], [5.022, 7.025, 13.337], [1.298, 6.537, 10.423], [0.215, 10.23, 7.845], [7.888, 8.92, 11.67], [9.564, 5.928, 6.164], [5.468, 8.637, 11.185], [0.152, 10.073, 6.21], [3.241, 1.953, 11.26], [7.328, 3.518, 11.083], [8.408, 1.641, 5.915], [4.251, 2.934, 7.359], [5.741, 6.997, 7.586], [6.717, 8.154, 14.911], [5.97, 5.375, 7.507], [7.142, 5.053, 6.443], [6.338, 6.021, 11.311], [5.689, 0.572, 6.177], [8.088, 7.968, 7.041], [10.138, 7.206, 8.475], [1.816, 1.246, 11.514], [3.739, 6.59, 11.139], [6.227, 4.575, 10.508], [8.391, 1.663, 7.55], [3.544, 3.265, 10.41], [6.766, 9.087, 9.026], [2.854, 0.858, 6.223], [1.548, 0.157, 5.55], [4.211, 0.313, 5.507], [1.29, 0.711, 10.068], [10.299, 6.997, 10.081], [6.809, 5.15, 17.714], [4.874, 3.928, 10.996], [9.964, 9.892, 13.117], [2.393, 4.34, 10.659], [4.683, 4.481, 7.06], [9.394, 8.679, 12.276], [5.858, 6.804, 14.706], [6.693, 7.788, 17.944], [9.122, 2.169, 9.87], [3.076, 2.492, 6.298], [7.923, 1.945, 10.944], [9.189, 6.0, 10.658], [6.43, 4.784, 8.942], [10.225, 8.407, 10.921], [9.149, 4.119, 7.955], [5.111, 7.144, 11.741], [2.651, 0.53, 7.833], [4.5, 0.095, 14.095], [9.586, 7.378, 6.941], [9.504, 0.503, 5.516], [8.792, 3.213, 5.516], [6.974, 1.133, 5.326], [3.609, 4.365, 15.143], [6.045, 9.573, 6.671], [3.113, 2.987, 15.868], [5.433, 1.809, 7.214], [8.686, 4.574, 6.461], [0.701, 2.292, 12.022], [9.918, 2.52, 12.969], [2.319, 5.796, 11.407], [1.196, 0.878, 8.467], [9.632, 4.056, 13.285], [10.424, 8.464, 6.044], [8.443, 2.665, 19.961], [7.413, 0.6, 15.535], [10.341, 2.905, 18.067], [7.325, 9.298, 16.375], [10.166, 1.263, 21.859], [1.398, 6.615, 18.171], [4.962, 7.795, 19.936], [7.846, 10.072, 18.302], [4.703, 1.345, 18.155], [10.149, 4.132, 19.614], [1.19, 1.354, 18.406], [6.638, 9.088, 19.551], [6.666, 5.042, 23.247], [4.692, 2.24, 16.162], [4.917, 8.994, 23.612], [4.685, 2.597, 19.923], [4.918, 7.626, 22.141], [3.208, 7.846, 17.998], [3.162, 3.791, 21.661], [6.666, 6.509, 21.853], [10.169, 3.791, 21.664], [10.166, 5.04, 23.25], [3.164, 1.262, 21.856], [3.122, 4.044, 19.455], [4.913, 3.744, 23.612], [1.419, 8.99, 23.613], [2.843, 0.209, 18.485], [10.165, 6.51, 21.857], [10.434, 0.185, 19.284], [1.418, 3.744, 23.624], [1.415, 0.933, 23.674], [8.416, 0.937, 23.673], [1.404, 3.768, 15.782], [8.412, 6.188, 23.671], [6.673, 3.789, 21.664], [4.917, 0.935, 23.666], [3.073, 5.372, 17.859], [4.916, 2.376, 22.14], [6.673, 9.039, 21.658], [0.08, 10.379, 14.946], [1.415, 7.625, 22.138], [1.415, 6.187, 23.671], [8.417, 7.627, 22.139], [8.525, 6.601, 18.323], [5.441, 10.274, 16.956], [8.534, 3.3, 16.188], [6.486, 2.371, 18.178], [1.472, 8.06, 19.946], [10.166, 10.287, 23.244], [3.337, 9.085, 19.543], [9.377, 8.993, 15.754], [8.334, 5.2, 19.785], [3.168, 6.511, 21.857], [6.668, 10.29, 23.243], [10.168, 9.04, 21.657], [5.083, 10.356, 19.611], [6.647, 3.901, 19.489], [4.946, 5.096, 19.528], [1.415, 2.378, 22.148], [8.418, 2.38, 22.146], [3.165, 10.287, 23.243], [8.421, 3.745, 23.622], [10.194, 5.442, 18.057], [1.483, 2.633, 20.008], [3.165, 5.039, 23.248], [6.67, 1.261, 21.853], [10.184, 7.899, 18.126], [4.918, 6.187, 23.674], [8.419, 8.994, 23.614], [4.817, 6.501, 17.981], [3.165, 9.039, 21.656], [0.073, 1.028, 16.67], [2.921, 2.7, 17.662], [8.446, 7.995, 20.017], [4.983, 6.559, 16.02], [8.611, 6.421, 16.225], [8.378, 5.533, 12.526], [5.575, 0.827, 15.353], [7.602, 4.836, 16.029], [9.917, 7.261, 15.237], [10.325, 2.924, 15.979], [10.212, 1.824, 14.395], [1.458, 5.255, 19.792], [1.941, 5.711, 12.972], [2.58, 1.748, 14.891], [10.195, 8.942, 19.679], [6.848, 5.474, 14.438], [9.393, 7.358, 13.353], [8.487, 1.595, 17.9], [1.951, 9.781, 15.008], [2.061, 5.308, 14.766], [1.079, 6.602, 15.774]]}, "structure_after_r2SCAN": {"cell_angstrom": [10.5, 10.5, 29.0], "elements": "O Si Si Si O O O Si O O O O O O O Si O O Si Si O O Si O O Si O O Si O Si O Si O Si O O O Si O O O O O Si Si O O O Si O O O O Si O O Si O O O O O Si O Si O Si Si Si O O O O O Hf O Hf O O Hf Hf Hf Hf Hf O O O Hf O O O O Hf O Hf O O O O O O O O O O O O O Hf O Hf Hf O Hf Hf O O O O Hf Hf O O O Hf O O Hf O Hf Hf Hf O O O Hf O O O O Hf O O O O O O Y Ga Ga Ga Ga O O O O Ga O O Y O Ga O", "tags": "11101010011010101100010010001110100001111110111101101010100001010011101011112111111121212122222122121222122212212221111121112221112222112212212111111111111111111111", "positions_angstrom": [[2.138, 0.28, 12.669], [6.793, 9.507, 10.604], [2.989, 0.33, 14.082], [6.634, 8.382, 7.584], [8.619, 1.825, 12.369], [3.826, 2.789, 8.899], [6.945, 0.681, 10.662], [9.465, 2.589, 8.352], [0.504, 2.255, 7.888], [5.005, 7.064, 13.261], [1.354, 6.626, 10.355], [0.215, 10.23, 7.845], [7.913, 8.922, 11.627], [9.564, 5.928, 6.164], [5.476, 8.69, 11.168], [0.152, 10.073, 6.21], [3.232, 2.013, 11.266], [7.343, 3.55, 11.067], [8.408, 1.641, 5.915], [4.251, 2.934, 7.359], [5.741, 6.997, 7.586], [6.804, 8.19, 14.745], [5.97, 5.375, 7.507], [7.142, 5.053, 6.443], [6.366, 6.067, 11.267], [5.689, 0.572, 6.177], [8.088, 7.968, 7.041], [10.138, 7.206, 8.475], [1.802, 1.31, 11.478], [3.797, 6.62, 11.015], [6.236, 4.6, 10.507], [8.391, 1.663, 7.55], [3.555, 3.305, 10.392], [6.766, 9.087, 9.026], [2.854, 0.858, 6.223], [1.548, 0.157, 5.55], [4.211, 0.313, 5.507], [1.297, 0.716, 10.06], [10.342, 7.054, 10.056], [6.932, 5.226, 17.541], [4.881, 3.958, 10.999], [9.996, 9.985, 13.002], [2.411, 4.399, 10.57], [4.683, 4.481, 7.06], [9.441, 8.743, 12.195], [5.904, 6.861, 14.587], [6.84, 7.865, 17.743], [9.129, 2.174, 9.868], [3.076, 2.492, 6.298], [7.928, 1.976, 10.938], [9.25, 6.059, 10.656], [6.43, 4.784, 8.942], [10.261, 8.491, 10.835], [9.149, 4.119, 7.955], [5.135, 7.184, 11.672], [2.651, 0.53, 7.833], [4.569, 0.123, 13.914], [9.586, 7.378, 6.941], [9.504, 0.503, 5.516], [8.792, 3.213, 5.516], [6.974, 1.133, 5.326], [3.752, 4.394, 14.925], [6.045, 9.573, 6.671], [3.26, 3.044, 15.698], [5.433, 1.809, 7.214], [8.686, 4.574, 6.461], [0.694, 2.398, 11.905], [9.942, 2.612, 12.896], [2.369, 5.855, 11.311], [1.196, 0.878, 8.467], [9.675, 4.146, 13.245], [10.424, 8.464, 6.044], [8.597, 2.738, 19.763], [7.526, 0.638, 15.289], [10.508, 2.986, 17.876], [7.458, 9.367, 16.168], [10.331, 1.345, 21.66], [1.56, 6.688, 17.981], [5.128, 7.877, 19.746], [7.996, 10.14, 18.089], [4.863, 1.416, 17.949], [10.306, 4.208, 19.424], [1.338, 1.416, 18.217], [6.8, 9.16, 19.349], [6.831, 5.124, 23.049], [4.844, 2.301, 15.952], [5.082, 9.076, 23.413], [4.848, 2.666, 19.734], [5.083, 7.708, 21.943], [3.365, 7.925, 17.829], [3.327, 3.874, 21.463], [6.831, 6.592, 21.654], [10.334, 3.873, 21.466], [10.331, 5.122, 23.052], [3.329, 1.344, 21.658], [3.275, 4.112, 19.273], [5.078, 3.827, 23.414], [1.584, 9.073, 23.415], [2.998, 0.296, 18.316], [10.33, 6.592, 21.658], [10.59, 0.262, 19.115], [1.583, 3.826, 23.426], [1.58, 1.015, 23.475], [8.581, 1.019, 23.474], [1.555, 3.841, 15.629], [8.577, 6.271, 23.472], [6.838, 3.871, 21.466], [5.082, 1.017, 23.467], [3.229, 5.435, 17.691], [5.082, 2.458, 21.942], [6.838, 9.121, 21.46], [0.207, 10.446, 14.797], [1.58, 7.707, 21.94], [1.58, 6.269, 23.473], [8.582, 7.71, 21.941], [8.684, 6.664, 18.128], [5.573, 10.344, 16.754], [8.67, 3.369, 16.051], [6.637, 2.441, 17.986], [1.63, 8.142, 19.756], [10.331, 10.37, 23.046], [3.5, 9.174, 19.349], [9.504, 9.052, 15.598], [8.479, 5.276, 19.588], [3.333, 6.593, 21.658], [6.833, 10.373, 23.045], [10.333, 9.122, 21.459], [5.252, 10.43, 19.397], [6.796, 3.969, 19.294], [5.099, 5.165, 19.375], [1.58, 2.46, 21.949], [8.583, 2.462, 21.947], [3.33, 10.369, 23.045], [8.586, 3.827, 23.424], [10.35, 5.518, 17.884], [1.636, 2.701, 19.813], [3.33, 5.122, 23.05], [6.835, 1.344, 21.655], [10.34, 7.97, 17.926], [5.083, 6.27, 23.476], [8.584, 9.076, 23.416], [4.971, 6.579, 17.848], [3.33, 9.121, 21.458], [0.179, 1.07, 16.524], [3.09, 2.774, 17.478], [8.609, 8.072, 19.816], [5.033, 6.642, 15.894], [8.762, 6.444, 16.035], [8.41, 5.609, 12.487], [5.688, 0.867, 15.133], [7.71, 4.881, 15.862], [10.076, 7.325, 15.102], [10.467, 3.018, 15.837], [10.328, 1.902, 14.289], [1.611, 5.329, 19.608], [2.004, 5.79, 12.873], [2.672, 1.755, 14.825], [10.358, 9.013, 19.474], [6.884, 5.53, 14.32], [9.503, 7.423, 13.253], [8.636, 1.66, 17.717], [2.058, 9.78, 14.932], [2.209, 5.376, 14.645], [1.233, 6.673, 15.658]]}, "run_times": ["melt and quench of 2 cells with the learned potential PET-MAD, 64 runs (164 atoms): 2,656 to 9,174 s each on 4 vCPUs (AMD EPYC, Intel Xeon).", "r²SCAN relaxation, 128 runs (164 atoms): 116 to 869 s each on 16 vCPUs (AMD EPYC, Intel Xeon).", "HSE06 single point, 4 runs (164 atoms): 796 to 1,583 s each on 16 vCPUs (Intel Xeon)."]}